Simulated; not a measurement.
{"formula": "Ba4In6O13", "space_group": "Iba2", "property": "electronic permittivity and Born charges", "method": {"name": "HSE06 perturbation theory, with the ions held, on the structure from r²SCAN", "program": "dft", "known_error": "In our tests of HSE06 on 19 crystals without moments, the electronic permittivity was typically 2% from the measured one, and at worst 35% too low."}, "notes": ["Those differ slightly, which adds to the error of any difference between the runs, and can by itself fail a check.", "The indices and the reflectance, at normal incidence, hold well below the gap and above the vibrations, and the polarisability is by Clausius and Mossotti's relation. A single permittivity is a mean over directions, and the single index and the reflectance follow from the mean electronic permittivity. The principal indices are listed lowest first, and the birefringence is their spread.", "Tensors have x along a and y in the plane of a and b, and a Born tensor is that of the atom at its site's listed position, with a row for each direction of the field. An element's sites are numbered in the structure's order.", "The structure's stability wasn't tested in HSE06.", "The remaining notes are on the crystal's structure and ground state.", "The gap of an oxide of Zn, Cd, In or tetravalent Sn in r²SCAN is often half the real one."], "caution": "Some of these results are doubtful; see the notes after them.", "values": {"electronic_permittivity": 4.04, "refractive_index": 2.01, "principal_refractive_indices": [1.993, 1.995, 2.041], "birefringence": 0.047, "reflectance_below_the_gap": 0.113, "electronic_polarisability_Å3_per_formula_unit": 43.6, "electronic_permittivity_tensor": [[3.97, 0, 0], [0, 4.16, 0], [0, 0, 3.98]], "born_charges_e": [{"site": "Ba1", "mean": 2.67, "tensor": [[2.63, -0.17, 0.03], [-0.19, 2.71, -0.06], [0.07, -0.1, 2.66]]}, {"site": "Ba2", "mean": 2.67, "tensor": [[2.62, -0.12, 0], [-0.19, 2.72, 0.08], [-0.02, 0.08, 2.67]]}, {"site": "In1", "mean": 3.15, "tensor": [[3.35, -0.11, -0.12], [-0.07, 3.22, -0.09], [0.08, -0.31, 2.87]]}, {"site": "In2", "mean": 3.48, "tensor": [[3.49, 0.03, 0], [-0.04, 3.5, -0.01], [0.01, -0.07, 3.44]]}, {"site": "In3", "mean": 3.09, "tensor": [[2.91, 0.12, 0.12], [0.06, 3.09, 0], [0.15, 0.21, 3.28]]}, {"site": "O1", "mean": -2.36, "tensor": [[-2.73, 0.14, 0], [0.1, -1.76, 0], [0, 0, -2.6]]}, {"site": "O2", "mean": -2.39, "tensor": [[-2.6, -0.01, 0.3], [0, -2.03, -0.01], [0.32, 0.03, -2.54]]}, {"site": "O3", "mean": -2.24, "tensor": [[-1.99, -0.05, 0.26], [-0.01, -2.32, -0.18], [0.24, -0.06, -2.39]]}, {"site": "O4", "mean": -2.32, "tensor": [[-2.01, 0.04, 0.03], [0.08, -2.96, -0.03], [-0.01, -0.02, -1.98]]}, {"site": "O5", "mean": -2.24, "tensor": [[-1.82, -0.07, 0], [-0.03, -2.88, 0.17], [0, 0.18, -2.02]]}, {"site": "O6", "mean": -2.27, "tensor": [[-2.59, -0.29, -0.35], [-0.23, -2.1, 0.15], [-0.21, 0.18, -2.12]]}, {"site": "O7", "mean": -2.42, "tensor": [[-2.63, 0.01, 0.29], [0.07, -2.07, 0.04], [0.3, 0.04, -2.57]]}]}, "structure": {"cell": {"a": 11.88, "b": 21.009, "c": 5.822}, "sites": [["Ba", "8c", 0.1234, 0.3362, 0], ["Ba", "8c", 0.1313, 0.1559, 0.007], ["In", "8c", 0.1061, 0.4523, 0.5023], ["In", "8c", 0.124, 0.2471, 0.5014], ["In", "8c", 0.1284, 0.0368, 0.5635], ["O", "4a", 0, 0, 0.2895], ["O", "8c", 0.0035, 0.2404, 0.7581], ["O", "8c", 0.0774, 0.4545, 0.8696], ["O", "8c", 0.117, 0.3547, 0.4813], ["O", "8c", 0.1322, 0.1319, 0.4981], ["O", "8c", 0.2195, 0.0351, 0.8968], ["O", "8c", 0.2492, 0.2472, 0.2497]], "relaxed_in": "r²SCAN", "starting_structure": "a calculated one from the Materials Project"}, "ground_state": {"method": "r²SCAN", "program": "dft", "energy_above_hull_meV_per_atom": 32, "magnetic_order": "none"}, "notes_on_the_results": {"notes": ["The field's k-mesh was a little too coarse. So HSE06's response is corrected by two thirds of the change that r²SCAN shows from that mesh to a converged one, since HSE06's electronic permittivity changed by about that share in our tests. Uncorrected, the mean electronic permittivity is 4.02.", "Where the gap without exact exchange is narrow or closed, as it is here, HSE06's electronic permittivity can be far off."]}, "run_times": {"this_property": ["HSE06 single point (46 atoms, 15 k-points): 89 s on 16 vCPUs (AMD EPYC).", "HSE06 DFPT permittivity and Born charges with their ground state (46 atoms, 15 k-points): 61 min on 32 vCPUs (AMD EPYC).", "r²SCAN DFPT permittivity and Born charges with their ground state (46 atoms, 15 k-points): 6.8 min on 16 vCPUs (AMD EPYC).", "r²SCAN DFPT permittivity and Born charges with their ground state (46 atoms, 40 k-points, 80-point k-mesh for the density and further k-points of its own for the field's response): 12 min on 16 vCPUs (AMD EPYC).", "Together these used 38 vCPU-hours."]}}